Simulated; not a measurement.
{"formula": "LaAu3Zn4", "space_group": "P4/mmm", "property": "relaxed structure and formation energy", "method": {"name": "r²SCAN", "program": "our DFT code", "known_error": "On alloys and other crystals with few anions or none in our tests, it missed measured formation enthalpies by 0.05 eV per atom and volumes by 1.5% on average. Its competing phases and elements may have used any of our builds. Put on one zero, their energies agreed within 0.13 meV per atom in nine of ten, but about one magnetic run in fifty ended in another state."}, "notes": ["A learned potential took the relaxation's first steps, and DFT finished it. No distortion of lower symmetry was looked for, except any that an order of spins or orbitals brings, so the crystal may be unstable against one.", "The values with spin–orbit coupling rest on a further run, with no atom moved. All the others leave it out. In our tests on six compounds, our DFT code and VASP differed by 0.01 eV per atom on average in the coupling's effect on the formation energy.", "The hull is built from a list of measured and predicted phases of these elements, in the same method. Most of those were relaxed by a learned potential and then loosely by DFT, which in a few left the potential's cell as it was.", "In our tests the cohesive energies of 22 transition metals missed by 0.4 eV per atom on average, and a compound carries its elements' errors in proportion.", "The states at the Fermi level are averaged over about 0.1 eV.", "A label such as Au1 counts that element's sites, in the structure's order.", "The formation energy is relative to double hcp La, fcc Au and hcp Zn.", "Our list of phases has no other structure of this formula, so none was compared."], "caution": "Some of these results are doubtful; see the notes after them.", "values": {"formation_energy_eV_per_atom": -0.454, "energy_above_hull_meV_per_atom": 51, "cohesive_energy_eV_per_atom": 2.96, "band_gap_eV": 0.0, "states_at_fermi_level_per_eV_per_atom": 0.45, "unenhanced_sommerfeld_coefficient_mJ_per_K2_per_mol_of_atoms": 1.07, "density_g_per_cm3": 10.38, "volume_Å3_per_atom": 19.83, "magnetic_order": "none", "formation_energy_with_spin_orbit_eV_per_atom": -0.473, "band_gap_with_spin_orbit_eV": 0.0, "states_at_fermi_level_with_spin_orbit_per_eV_per_atom": 0.43, "dimensions_of_bonding": 3, "is_polar": false, "nearest_neighbours_Å": {"Au–Zn": 2.6, "La–Au": 3.28}, "neighbours": {"La": "8 Au at 3.28 Å and 8 Zn at 3.63 Å", "Au1": "8 Zn at 2.60 Å [cube]", "Au2": "4 Zn at 2.62 Å, 1 Au at 2.77 Å and 4 La at 3.28 Å", "Zn": "4 Au (2 at 2.60 and 2 at 2.62 Å), 5 Zn (4 at 2.98 and 1 at 3.05 Å) and 2 La at 3.63 Å"}, "lowest_mixture_of_other_formulas": [{"formula": "La2Au6Zn3", "space_group": "R-3c", "share_of_atoms": 0.458, "formation_energy_eV_per_atom": -0.661, "structure_is_by_analogy": true}, {"formula": "LaAu4Zn9", "space_group": "I4/mcm", "share_of_atoms": 0.292, "formation_energy_eV_per_atom": -0.386, "structure_is_by_analogy": true}, {"formula": "LaAu2Zn9", "space_group": "I4_1/amd", "share_of_atoms": 0.25, "formation_energy_eV_per_atom": -0.356, "structure_is_from": "Alexandria"}], "energy_above_that_mixture_meV_per_atom": 51}, "structure": {"cell": {"a": 4.209, "c": 8.954}, "sites": [["La", "1a", 0, 0, 0], ["Au", "1b", 0, 0, 0.5], ["Au", "2h", 0.5, 0.5, 0.1546], ["Zn", "4i", 0, 0.5, 0.3297]], "relaxed_in": "r²SCAN", "before_relaxation": {"source": "a calculated one from the Alexandria database", "space_group": "P4/mmm", "cell": {"a": 4.184, "c": 9.337}, "sites": [["La", "1a", 0, 0, 0], ["Au", "1b", 0, 0, 0.5], ["Au", "2h", 0.5, 0.5, 0.1497], ["Zn", "4i", 0, 0.5, 0.3277]]}}, "notes_on_the_results": {"notes": ["In a separate calculation of its elastic constants at 0 K, a strain lowered the structure's energy, so it came out mechanically unstable. These values are for it undistorted.", "The relaxed crystal is itself among the listed phases, one from Alexandria.", "No lower state came from starting with parallel spins."]}, "run_times": {"relaxation_and_ground_state": ["The learned potential PET-MAD, first guess at the structure, which DFT may not use (8 atoms): 12 s on 4 vCPUs (Intel Xeon).", "Our DFT code, r²SCAN single point, 5 runs (8 atoms): from 9 s (196 k-points, light settings) to 16 s (576 k-points) on 4 vCPUs (AMD EPYC), summing to 59 s.", "Our DFT code, r²SCAN relaxation (8 atoms, 256 k-points, 5 steps): 18 s on 4 vCPUs (AMD EPYC).", "Our DFT code, r²SCAN relaxation (8 atoms, 576 k-points, 4 steps): 11 s on 16 vCPUs (AMD EPYC).", "Our DFT code, r²SCAN single point with band energies (8 atoms, 294 k-points, bands at 144 k-points): 15 s on 4 vCPUs (AMD EPYC).", "Our DFT code, r²SCAN single point with density of states (8 atoms, 128 k-points, 1,024-point k-mesh for the density of states): 21 s on 4 vCPUs (AMD EPYC).", "Our DFT code, r²SCAN+SOC single point with density of states (8 atoms, 128 k-points, 1,024-point k-mesh for the density of states): 19 s on 16 vCPUs (AMD EPYC).", "Together these used 16 vCPU-minutes."]}}